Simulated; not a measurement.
{"formula": "YAgBi2S5", "space_group": "Cmc2_1", "property": "dielectric response", "method": {"name": "r²SCAN perturbation theory for the field, and r²SCAN+rVV10 finite displacements for the vibrations, at 0 K", "program": "dft", "known_error": "In our tests of r²SCAN on salts of Pb or Bi, without spin–orbit coupling, the static permittivity was typically 17% from the measured one and up to 68% (12 crystals), and no electronic permittivity under 10 was compared with a measurement."}, "notes": ["r²SCAN can greatly overstate the polar distortion of a salt of Pb or Bi, and the frequencies and the static permittivity may then be well off.", "The indices and the reflectance, at normal incidence, hold well below the gap and above the vibrations, and the polarisability is by Clausius and Mossotti's relation. A single permittivity is a mean over directions, and the single index and the reflectance follow from the mean electronic permittivity. The principal indices are listed lowest first, and the birefringence is their spread.", "Tensors have x along a and y in the plane of a and b, and a Born tensor is that of the atom at its site's listed position, with a row for each direction of the field. An element's sites are numbered in the structure's order.", "The listed frequencies are harmonic, at Γ and transverse, with each degenerate set given once. Stability away from Γ wasn't calculated.", "The static permittivity is for a cell that keeps its shape, so it leaves out any part from a piezoelectric strain.", "The remaining notes are on the crystal's structure and ground state.", "The ground state's two gaps alone don't show whether spin–orbit coupling has inverted the bands.", "r²SCAN+rVV10 puts Cu's and Ag's filled d levels too high, so such a compound's gap is typically 0.6 to 1.1 eV too narrow, and can close.", "With spin–orbit coupling a gap in r²SCAN+rVV10 is usually too narrow, unless the bands are inverted, so it needn't be nearer the real one than the gap without."], "caution": "Some of these results are doubtful; see the notes after them.", "structure": {"cell": {"a": 4.001, "b": 17.246, "c": 12.739}, "sites": [["Ag", "4a", 0, 0.0488, 0], ["Y", "4a", 0, 0.2949, 0.4636], ["Bi", "4a", 0, 0.3635, 0.7813], ["Bi", "4a", 0, 0.3932, 0.1983], ["S", "4a", 0, -0.0064, 0.1751], ["S", "4a", 0, 0.1368, 0.4231], ["S", "4a", 0, 0.1953, 0.1046], ["S", "4a", 0, 0.2141, 0.8092], ["S", "4a", 0, 0.4433, 0.3885]], "relaxed_in": "r²SCAN+rVV10", "starting_structure": "a calculated one from the Alexandria database"}, "values": {"static_permittivity": 34.3, "electronic_permittivity": 8.65, "ionic_permittivity": 25.6, "refractive_index": 2.94, "principal_refractive_indices": [2.817, 2.906, 3.094], "birefringence": 0.277, "reflectance_below_the_gap": 0.243, "electronic_polarisability_Å3_per_formula_unit": 37.7, "static_permittivity_tensor": [[48.7, 0, 0], [0, 31.9, 0], [0, 0, 22.1]], "electronic_permittivity_tensor": [[9.57, 0, 0], [0, 8.45, 0], [0, 0, 7.94]], "born_charges_e": [{"site": "Ag", "mean": 0.88, "tensor": [[0.68, 0, 0], [0, 0.93, 0.27], [0, 0.23, 1.04]]}, {"site": "Y", "mean": 3.62, "tensor": [[4.2, 0, 0], [0, 2.89, 0.07], [0, 0.37, 3.76]]}, {"site": "Bi1", "mean": 4.48, "tensor": [[5.61, 0, 0], [0, 4.56, -0.73], [0, 0.27, 3.26]]}, {"site": "Bi2", "mean": 4.06, "tensor": [[5.39, 0, 0], [0, 3.86, -0.8], [0, -0.33, 2.91]]}, {"site": "S1", "mean": -2.54, "tensor": [[-4.16, 0, 0], [0, -2.58, -0.23], [0, 0.49, -0.88]]}, {"site": "S2", "mean": -2.63, "tensor": [[-3.83, 0, 0], [0, -1.95, -0.17], [0, -0.52, -2.1]]}, {"site": "S3", "mean": -3.12, "tensor": [[-3.7, 0, 0], [0, -1.93, -0.23], [0, 0.34, -3.73]]}, {"site": "S4", "mean": -2.84, "tensor": [[-3.07, 0, 0], [0, -3.43, -0.5], [0, -0.11, -2.02]]}, {"site": "S5", "mean": -1.91, "tensor": [[-1.13, 0, 0], [0, -2.36, 0.2], [0, 0.19, -2.25]]}], "infrared_active_frequencies_cm-1": [15, 21, 23, 38, 41, 44, 52, 65, 66, 72, 75, 79, 83, 96, 102, 125, 129, 138, 145, 174, 190, 197, 203, 219, 221, 224, 225, 229, 233, 237, 245, 252, 262, 269, 274, 282, 288, 299, 301, 308, 329, 330], "permittivity_that_each_adds": [2.51, 4.43, 2.12, 0.03, 4.02, 0.04, 0.03, 2.12, 0.0, 0.03, 0.06, 0.26, 1.41, 0.12, 0.02, 0.09, 0.39, 0.01, 0.28, 4.55, 0.21, 0.05, 0.0, 0.75, 0.93, 0.02, 0.01, 0.23, 0.1, 0.45, 0.0, 0.0, 0.05, 0.04, 0.0, 0.02, 0.07, 0.09, 0.02, 0.03, 0.0, 0.03], "other_optical_frequencies_cm-1": [11, 27, 50, 85, 172, 204, 225, 230, 272], "highest_polar_longitudinal_frequency_cm-1": 334}, "ground_state": {"method": "r²SCAN+rVV10", "program": "dft", "energy_above_hull_meV_per_atom": 62, "magnetic_order": "none"}, "notes_on_the_results": {"notes": ["Light that passes straight through the layers has indices of 2.817 and 3.094, which differ by 0.277. The least direct gap is only 0.97 eV in r²SCAN+rVV10, whose gaps are usually too narrow, and spin–orbit coupling is left out, so the electronic permittivity and the figures that follow from it may be far off.", "For a field straight across the layers the static permittivity is 31.9. Of the 25.6 that the ions add to the mean permittivity, 4.55 comes from the vibration at 174 cm⁻¹ (kinetic energy 73% S and 22% Y), 4.43 from that at 21 cm⁻¹ (81% Ag and 13% Bi) and 4.02 from that at 41 cm⁻¹ (47% Ag, 35% Bi and 11% S). The lowest vibration that adds 0.1 or more is at 15 cm⁻¹ (88% Ag), and adds 2.51. The polar vibrations' mean frequency, weighted by what each adds and taken over inverse squares, is 30 cm⁻¹.", "The lowest optical vibration's kinetic energy is 79% Bi, and the highest one's 95% S.", "The lowest frequency is too near zero to tell whether the crystal would distort, since for such a vibration a real one under 20 cm⁻¹ can't be told from an imaginary one.", "Spin–orbit coupling may invert the bands, and these values, which leave it out, could then be far off.", "The remaining notes are on the crystal's structure and ground state.", "The crystal's relaxation moved far from the starting structure."]}, "run_times": {"this_property": ["r²SCAN+rVV10 finite-difference Γ-point phonons with their ground state, 2 runs (18 atoms): 8.8 min (81 k-points) and 17 min (192 k-points) on 16 vCPUs (Intel Xeon).", "r²SCAN DFPT permittivity and Born charges with their ground state (18 atoms, 81 k-points, 300-point k-mesh for the density and further k-points of its own for the field's response): 3.4 min on 16 vCPUs (Intel Xeon).", "Together these used 7.7 vCPU-hours."]}}